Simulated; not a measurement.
{"material": "PtCoO₂ on β-Ga₂O₃(100)", "family": "contacts to zinc oxide and gallium oxide", "design": {"semiconductor": "beta-Ga2O3", "face": "(100)", "contact": "PtCoO2"}, "name": "PtCoO₂ on β-Ga₂O₃(100)", "semiconductor": "beta-Ga2O3", "semiconductor_face": "(100)", "contact": "PtCoO2", "contact_structure": "delafossite", "contact_space_group": "R-3m", "spin": "none, so any magnetic order is left out", "terminating_element": null, "segregated_element": null, "method": "Periodic cells of alternating semiconductor and contact, each with two interfaces and its own orientation of the contact, which takes the strain. The learned potential PET-MAD chose each cell's endings and arrangement. The DFT code then relaxed all but the semiconductor's middle in r²SCAN (PAW, 480 eV). A barrier joins r²SCAN's Fermi level to the bulk's HSE06 band edges through the electrostatic potential in that middle. It and the interface energy are means of the cell's two interfaces. The interface energy is against the bulk semiconductor and the strained contact, whose strain energy is the learned potential's, at the chemical potentials given, which are in the middle of any range that is left free, and against the pure element for any added atoms. That with no reservoir has each cell at the potentials that favour it least, of those that the two crystals allow. A relaxation has settled once its forces are under 0.12 eV/Å and the next step promises under 0.03 eV, or once they are under 0.35 eV/Å and two steps have gained under 0.03 eV.", "check_against_measurements": {"summary": "This method failed its comparison with measurements on such contacts. Against published electron barriers of 28 contacts on ZnO and β-Ga₂O₃, it was 0.57 eV off (root mean square), and 0.28 eV too low on average. The difference between two contacts was 0.75 eV off, which is worse than the 0.25 eV of predicting none, as it makes barriers vary with the metal far more than measured ones do. Compounds and interface energies are unchecked. That comparison came before the search was made to favour stoichiometric faces, and a rerun of most of its cases was still worse than predicting none. The calculated gaps of ZnO and β-Ga₂O₃ are only 2.50 and 4.19 eV, against a measured 3.35 (as quoted in Allen's thesis, University of Canterbury, 2008) and 4.88 (as quoted by Mock et al., Physical Review B 96, 245205, 2017), so hole barriers are probably too low. So these values are this method's, and aren't known to be a real contact's.", "properties": {}}, "notes": ["with one cell, the barrier is that of the arrangement found, and another search could give a different one", "every interface is clean and at 0 K; the search lets the outer 3 to 4 Å of each crystal mix, which for a reactive metal can take up most or all of the contact, as that may be only 11 Å thick", "the search is short and can miss the lowest arrangement, and the barriers have no image lowering or band bending", "the k-mesh is shifted to leave out the zone's centre, so states at a band's very edge aren't sampled; a negative barrier means that the Fermi level lies in the band, and its size is rough"], "caution": "Some of these results are doubtful; see the notes after them.", "electron_barrier_eV": 3.12, "hole_barrier_eV": 1.07, "hse06_band_gap_eV": 4.19, "interface_energy_J_per_m2": 0.42, "interface_energy_with_no_reservoir_J_per_m2": 2.17, "values_are": "means over the cells", "cells_without_a_result": 0, "barrier_standard_error_eV": 0.27, "barrier_standard_error_is": "from the 0.27 eV by which such a contact's cells usually scatter", "chemical_potentials_against_the_elements_eV": {"Ga": -4.13, "O": -0.72, "Pt": -1.44, "Co": -1.44}, "cells": [{"contact_face": "(0001)", "contact_strains_percent": [2.9, -6.8], "area_angstrom2": 52.9, "formula": "Co24Ga48O120Pt16", "electron_barrier_eV": 3.12, "hole_barrier_eV": 1.07, "interface_energy_J_per_m2": 0.42, "k_mesh": [6, 4, 1], "largest_force_eV_per_angstrom": 0.065, "relaxation_settled": true, "thickest_mixed_layer_angstrom": 0.0, "contact_atoms": 88, "contact_atoms_over_3.6_angstrom_from_the_semiconductors": 72, "structure_from_the_learned_potential": {"lattice_angstrom": [[0.0, 5.808, 0.0], [-9.115, 0.0, 0.0], [3.272, 1.387, 41.209]], "species": ["O", "O", "O", "O", "O", "O", "O", "O", "Co", "Co", "Co", "Co", "Co", "Co", "Co", "Co", "O", "O", "O", "O", "O", "O", "O", "O", "O", "O", "O", "Ga", "O", "O", "O", "Ga", "Ga", "Ga", "Ga", "Ga", "O", "O", "O", "O", "O", "O", "Ga", "Ga", "Ga", "Ga", "Ga", "Ga", "O", "O", "O", "O", "O", "O", "O", "O", "O", "O", "O", "O", "Ga", "Ga", "Ga", "Ga", "Ga", "Ga", "O", "O", "O", "O", "O", "O", "Ga", "Ga", "Ga", "Ga", "Ga", "Ga", "O", "O", "O", "O", "O", "O", "O", "O", "O", "O", "O", "O", "Ga", "Ga", "Ga", "Ga", "Ga", "Ga", "O", "O", "O", "O", "O", "O", "Ga", "Ga", "Ga", "Ga", "Ga", "Ga", "O", "O", "O", "O", "O", "O", "O", "O", "O", "O", "O", "O", "Ga", "Ga", "Ga", "Ga", "Ga", "Ga", "O", "O", "O", "O", "O", "O", "Ga", "Ga", "Ga", "Ga", "Ga", "O", "O", "O", "Ga", "O", "O", "O", "O", "O", "O", "O", "O", "O", "O", "O", "Co", "Co", "Co", "Co", "Co", "Co", "Co", "Co", "O", "O", "O", "O", "O", "O", "O", "O", "Pt", "Pt", "Pt", "Pt", "Pt", "Pt", "Pt", "Pt", "O", "O", "O", "O", "O", "O", "O", "O", "Co", "Co", "Co", "Co", "Co", "Co", "Co", "Co", "O", "O", "O", "O", "O", "O", "O", "O", "Pt", "Pt", "Pt", "Pt", "Pt", "Pt", "Pt", "Pt"], "cartesian_positions_angstrom": [[-2.377, 4.408, -15.649], [-2.378, 1.5, -15.649], [-0.09, 2.954, -15.644], [-0.093, 0.05, -15.644], [-6.93, 1.501, -15.627], [-6.93, 4.407, -15.627], [-4.663, 2.954, -15.628], [-4.66, 0.05, -15.628], [-3.08, 2.955, -14.622], [-0.804, 1.502, -14.62], [-0.804, 4.408, -14.62], [-3.079, 0.051, -14.613], [-7.636, 2.955, -14.603], [-7.638, 0.051, -14.6], [-5.361, 4.409, -14.59], [-5.361, 1.501, -14.59], [-8.369, 1.507, -13.7], [-1.52, 2.956, -13.702], [-1.52, 0.051, -13.705], [-8.369, 4.404, -13.699], [-3.791, 1.505, -13.702], [-3.792, 4.406, -13.7], [-6.083, 0.052, -13.672], [-6.082, 2.956, -13.645], [-4.554, 1.699, -10.927], [-7.596, 1.699, -10.926], [-1.518, 1.698, -10.929], [-6.077, 2.946, -10.749], [-4.555, 4.197, -10.904], [-7.598, 4.198, -10.903], [-1.519, 4.2, -10.905], [-3.036, 2.946, -10.708], [-0.002, 2.946, -10.707], [-4.558, 0.05, -10.081], [-7.592, 0.051, -10.08], [-1.518, 0.051, -10.076], [-9.112, 0.061, -9.009], [-6.074, 0.062, -9.009], [-3.039, 0.061, -9.009], [-6.076, 2.918, -8.814], [-3.036, 2.919, -8.796], [-0.001, 2.919, -8.796], [-4.563, 2.95, -7.799], [-7.589, 2.95, -7.799], [-1.518, 2.952, -7.786], [-6.076, 5.761, -7.069], [-9.113, 5.762, -7.069], [-3.04, 5.762, -7.069], [-4.558, 4.561, -6.928], [-7.594, 4.562, -6.928], [-1.519, 4.565, -6.926], [-4.559, 1.347, -6.852], [-7.594, 1.347, -6.852], [-1.519, 1.346, -6.85], [-3.039, 0.163, -5.031], [0.002, 0.163, -5.031], [-6.076, 0.163, -5.031], [-3.038, 2.77, -4.931], [0.0, 2.77, -4.931], [-6.076, 2.77, -4.931], [-1.519, 1.561, -4.864], [-7.596, 1.561, -4.864], [-4.557, 1.561, -4.864], [-3.038, 4.38, -4.054], [0.0, 4.38, -4.054], [-6.076, 4.38, -4.054], [-1.519, 4.423, -3.02], [-7.596, 4.423, -3.02], [-4.557, 4.423, -3.02], [-1.519, 1.426, -2.931], [-7.596, 1.426, -2.931], [-4.557, 1.426, -2.931], [0.0, 1.469, -1.897], [-6.076, 1.469, -1.897], [-3.038, 1.469, -1.897], [-1.519, 4.288, -1.087], [-7.596, 4.288, -1.087], [-4.557, 4.288, -1.087], [0.0, 3.079, -1.02], [-6.076, 3.079, -1.02], [-3.038, 3.079, -1.02], [0.0, 5.69, -0.913], [-6.076, 5.69, -0.913], [-3.038, 5.69, -0.913], [-1.519, 4.504, 0.913], [-7.596, 4.504, 0.913], [-4.557, 4.504, 0.913], [-1.519, 1.308, 1.02], [-7.596, 1.308, 1.02], [-4.557, 1.308, 1.02], [0.0, 0.099, 1.087], [-6.076, 0.099, 1.087], [-3.038, 0.099, 1.087], [-1.519, 2.918, 1.897], [-7.596, 2.918, 1.897], [-4.557, 2.918, 1.897], [0.0, 2.961, 2.931], [-6.076, 2.961, 2.931], [-3.038, 2.961, 2.931], [0.0, 5.772, 3.02], [-6.076, 5.772, 3.02], [-3.038, 5.772, 3.02], [-7.596, 0.006, 4.054], [-4.557, 0.006, 4.054], [-1.519, 0.006, 4.054], [0.0, 2.826, 4.864], [-6.076, 2.826, 4.864], [-3.038, 2.826, 4.864], [-7.596, 1.616, 4.931], [-4.557, 1.616, 4.931], [-1.519, 1.616, 4.931], [-7.596, 4.224, 5.032], [-4.559, 4.224, 5.032], [-1.518, 4.224, 5.032], [-3.038, 3.04, 6.85], [-6.078, 3.039, 6.853], [-9.113, 3.039, 6.853], [-3.039, 5.629, 6.926], [-6.079, 5.633, 6.93], [-9.115, 5.633, 6.929], [-4.561, 4.433, 7.068], [-1.519, 4.433, 7.069], [-7.598, 4.433, 7.068], [-3.036, 1.435, 7.787], [-6.081, 1.436, 7.799], [-9.107, 1.436, 7.8], [-4.554, 1.467, 8.795], [-1.519, 1.467, 8.797], [-7.594, 1.468, 8.815], [-1.518, 4.325, 9.01], [-4.559, 4.325, 9.008], [-7.598, 4.324, 9.009], [-3.039, 4.336, 10.077], [-6.08, 4.335, 10.078], [-9.114, 4.335, 10.083], [-4.555, 1.439, 10.707], [-1.522, 1.439, 10.71], [-3.036, 0.186, 10.907], [-6.073, 0.187, 10.903], [-0.001, 0.186, 10.908], [-7.597, 1.438, 10.753], [-3.039, 2.688, 10.93], [-6.076, 2.686, 10.924], [-0.003, 2.686, 10.929], [-7.632, 1.432, 13.627], [-7.633, 4.336, 13.654], [-0.81, 5.79, 13.682], [-5.347, 5.792, 13.685], [-0.81, 2.882, 13.683], [-3.082, 4.336, 13.687], [-5.347, 2.881, 13.686], [-3.082, 1.432, 13.686], [-8.356, 5.786, 14.57], [-8.356, 2.886, 14.57], [-6.081, 1.432, 14.586], [-6.08, 4.336, 14.582], [-1.524, 4.336, 14.594], [-3.798, 5.787, 14.602], [-3.798, 2.886, 14.602], [-1.522, 1.432, 14.603], [-9.056, 4.338, 15.608], [-6.788, 2.887, 15.608], [-6.788, 5.788, 15.608], [-9.054, 1.434, 15.608], [-4.511, 1.434, 15.626], [-4.509, 4.338, 15.624], [-2.224, 5.787, 15.629], [-2.224, 2.887, 15.63], [-6.794, 5.788, 17.587], [-6.794, 2.885, 17.587], [-4.516, 4.337, 17.599], [-2.235, 5.788, 17.603], [-4.516, 1.433, 17.599], [-2.235, 2.886, 17.603], [-9.07, 4.337, 17.588], [-9.07, 1.433, 17.588], [-6.795, 5.791, 19.601], [-6.795, 2.887, 19.601], [-4.517, 4.339, 19.611], [-2.242, 5.791, 19.614], [-4.517, 1.435, 19.612], [-2.242, 2.887, 19.614], [0.037, 4.339, 19.603], [0.037, 1.435, 19.604], [-7.502, 1.435, 20.588], [-7.502, 4.339, 20.588], [-5.224, 5.791, 20.595], [-2.946, 1.435, 20.602], [-5.224, 2.887, 20.595], [-2.946, 4.339, 20.601], [-0.666, 5.791, 20.594], [-0.666, 2.887, 20.595], [-8.206, 2.889, 21.575], [-8.206, 5.792, 21.575], [-5.931, 1.437, 21.578], [-3.652, 2.889, 21.588], [-5.931, 4.341, 21.578], [-3.652, 5.792, 21.588], [-1.37, 1.437, 21.585], [-1.37, 4.341, 21.585], [-5.933, 4.339, 23.589], [-5.934, 1.435, 23.59], [-3.656, 2.886, 23.601], [-1.38, 4.339, 23.599], [-3.656, 5.791, 23.601], [-1.379, 1.435, 23.599], [-8.214, 2.886, 23.585], [-8.214, 5.791, 23.585]]}, "structure_relaxed_in_r2scan": {"lattice_angstrom": [[0.0, 5.808, 0.0], [-9.115, 0.0, 0.0], [3.242, 1.384, 41.205]], "species": ["O", "O", "O", "O", "O", "O", "O", "O", "Co", "Co", "Co", "Co", "Co", "Co", "Co", "Co", "O", "O", "O", "O", "O", "O", "O", "O", "O", "O", "O", "Ga", "O", "O", "O", "Ga", "Ga", "Ga", "Ga", "Ga", "O", "O", "O", "O", "O", "O", "Ga", "Ga", "Ga", "Ga", "Ga", "Ga", "O", "O", "O", "O", "O", "O", "O", "O", "O", "O", "O", "O", "Ga", "Ga", "Ga", "Ga", "Ga", "Ga", "O", "O", "O", "O", "O", "O", "Ga", "Ga", "Ga", "Ga", "Ga", "Ga", "O", "O", "O", "O", "O", "O", "O", "O", "O", "O", "O", "O", "Ga", "Ga", "Ga", "Ga", "Ga", "Ga", "O", "O", "O", "O", "O", "O", "Ga", "Ga", "Ga", "Ga", "Ga", "Ga", "O", "O", "O", "O", "O", "O", "O", "O", "O", "O", "O", "O", "Ga", "Ga", "Ga", "Ga", "Ga", "Ga", "O", "O", "O", "O", "O", "O", "Ga", "Ga", "Ga", "Ga", "Ga", "O", "O", "O", "Ga", "O", "O", "O", "O", "O", "O", "O", "O", "O", "O", "O", "Co", "Co", "Co", "Co", "Co", "Co", "Co", "Co", "O", "O", "O", "O", "O", "O", "O", "O", "Pt", "Pt", "Pt", "Pt", "Pt", "Pt", "Pt", "Pt", "O", "O", "O", "O", "O", "O", "O", "O", "Co", "Co", "Co", "Co", "Co", "Co", "Co", "Co", "O", "O", "O", "O", "O", "O", "O", "O", "Pt", "Pt", "Pt", "Pt", "Pt", "Pt", "Pt", "Pt"], "cartesian_positions_angstrom": [[-2.374, 4.409, -15.624], [-2.373, 1.503, -15.624], [-0.09, 2.956, -15.613], [-0.092, 0.052, -15.615], [-6.925, 1.504, -15.606], [-6.926, 4.408, -15.605], [-4.665, 2.956, -15.603], [-4.66, 0.052, -15.602], [-3.079, 2.956, -14.6], [-0.806, 1.503, -14.591], [-0.805, 4.409, -14.591], [-3.078, 0.052, -14.59], [-7.632, 2.956, -14.58], [-7.636, 0.052, -14.577], [-5.364, 4.409, -14.567], [-5.364, 1.503, -14.567], [-8.37, 1.508, -13.69], [-1.524, 2.956, -13.682], [-1.522, 0.052, -13.683], [-8.369, 4.405, -13.688], [-3.795, 1.505, -13.693], [-3.795, 4.408, -13.691], [-6.082, 0.052, -13.652], [-6.081, 2.956, -13.62], [-4.556, 1.691, -10.95], [-7.598, 1.691, -10.951], [-1.52, 1.691, -10.954], [-6.078, 2.944, -10.753], [-4.556, 4.2, -10.929], [-7.598, 4.201, -10.93], [-1.52, 4.201, -10.933], [-3.036, 2.944, -10.713], [-0.003, 2.944, -10.714], [-4.559, 0.047, -10.077], [-7.595, 0.047, -10.077], [-1.52, 0.047, -10.08], [-9.116, 0.059, -9.017], [-6.077, 0.06, -9.016], [-3.038, 0.059, -9.016], [-6.077, 2.92, -8.834], [-3.037, 2.92, -8.814], [-0.003, 2.92, -8.814], [-4.564, 2.951, -7.806], [-7.591, 2.951, -7.806], [-1.52, 2.952, -7.792], [-6.077, 5.767, -7.06], [-9.114, 5.766, -7.061], [-3.04, 5.766, -7.061], [-4.559, 4.566, -6.954], [-7.595, 4.566, -6.954], [-1.52, 4.569, -6.948], [-4.559, 1.346, -6.868], [-7.595, 1.347, -6.868], [-1.52, 1.345, -6.864], [-3.04, 0.164, -5.037], [0.002, 0.164, -5.037], [-6.076, 0.164, -5.037], [-3.038, 2.77, -4.931], [0.0, 2.77, -4.931], [-6.076, 2.77, -4.931], [-1.519, 1.561, -4.864], [-7.596, 1.561, -4.864], [-4.557, 1.561, -4.864], [-3.038, 4.38, -4.054], [0.0, 4.38, -4.054], [-6.076, 4.38, -4.054], [-1.519, 4.423, -3.02], [-7.596, 4.423, -3.02], [-4.557, 4.423, -3.02], [-1.519, 1.426, -2.931], [-7.596, 1.426, -2.931], [-4.557, 1.426, -2.931], [0.0, 1.469, -1.897], [-6.076, 1.469, -1.897], [-3.038, 1.469, -1.897], [-1.519, 4.288, -1.087], [-7.596, 4.288, -1.087], [-4.557, 4.288, -1.087], [0.0, 3.079, -1.02], [-6.076, 3.079, -1.02], [-3.038, 3.079, -1.02], [0.0, 5.69, -0.913], [-6.076, 5.69, -0.913], [-3.038, 5.69, -0.913], [-1.519, 4.504, 0.913], [-7.596, 4.504, 0.913], [-4.557, 4.504, 0.913], [-1.519, 1.308, 1.02], [-7.596, 1.308, 1.02], [-4.557, 1.308, 1.02], [0.0, 0.099, 1.087], [-6.076, 0.099, 1.087], [-3.038, 0.099, 1.087], [-1.519, 2.918, 1.897], [-7.596, 2.918, 1.897], [-4.557, 2.918, 1.897], [0.0, 2.961, 2.931], [-6.076, 2.961, 2.931], [-3.038, 2.961, 2.931], [0.0, 5.772, 3.02], [-6.076, 5.772, 3.02], [-3.038, 5.772, 3.02], [-7.596, 0.006, 4.054], [-4.557, 0.006, 4.054], [-1.519, 0.006, 4.054], [0.0, 2.826, 4.864], [-6.076, 2.826, 4.864], [-3.038, 2.826, 4.864], [-7.596, 1.616, 4.931], [-4.557, 1.616, 4.931], [-1.519, 1.616, 4.931], [-7.596, 4.222, 5.036], [-4.559, 4.222, 5.036], [-1.518, 4.222, 5.036], [-3.037, 3.044, 6.864], [-6.077, 3.042, 6.867], [-9.112, 3.042, 6.867], [-3.037, 5.628, 6.947], [-6.077, 5.63, 6.954], [-9.112, 5.63, 6.953], [-4.558, 4.43, 7.06], [-1.517, 4.43, 7.06], [-7.595, 4.43, 7.059], [-3.037, 1.436, 7.791], [-6.082, 1.438, 7.806], [-9.108, 1.437, 7.805], [-4.554, 1.469, 8.812], [-1.52, 1.469, 8.812], [-7.595, 1.469, 8.834], [-1.518, 4.327, 9.015], [-4.556, 4.327, 9.015], [-7.595, 4.326, 9.014], [-3.037, 4.34, 10.078], [-6.076, 4.34, 10.074], [-9.113, 4.34, 10.075], [-4.553, 1.442, 10.712], [-1.522, 1.442, 10.711], [-3.037, 0.185, 10.932], [-6.073, 0.185, 10.929], [-0.002, 0.186, 10.929], [-7.594, 1.442, 10.754], [-3.037, 2.696, 10.952], [-6.073, 2.696, 10.948], [-0.001, 2.695, 10.948], [-7.625, 1.434, 13.603], [-7.625, 4.338, 13.635], [-0.798, 5.791, 13.676], [-5.338, 5.793, 13.675], [-0.798, 2.885, 13.677], [-3.072, 4.338, 13.668], [-5.338, 2.883, 13.677], [-3.07, 1.434, 13.667], [-8.343, 5.789, 14.551], [-8.343, 2.887, 14.551], [-6.076, 1.434, 14.566], [-6.072, 4.338, 14.563], [-1.515, 4.338, 14.574], [-3.787, 5.788, 14.577], [-3.787, 2.888, 14.577], [-1.513, 1.434, 14.586], [-9.047, 4.338, 15.586], [-6.782, 2.886, 15.59], [-6.782, 5.79, 15.59], [-9.042, 1.434, 15.587], [-4.502, 1.434, 15.598], [-4.501, 4.338, 15.6], [-2.218, 5.789, 15.609], [-2.218, 2.887, 15.609], [-6.792, 5.79, 17.585], [-6.792, 2.888, 17.586], [-4.514, 4.339, 17.593], [-2.233, 5.791, 17.598], [-4.514, 1.435, 17.592], [-2.233, 2.888, 17.598], [-9.068, 4.339, 17.584], [-9.068, 1.435, 17.584], [-6.797, 5.791, 19.598], [-6.797, 2.887, 19.598], [-4.518, 4.339, 19.605], [-2.242, 5.791, 19.608], [-4.518, 1.435, 19.605], [-2.242, 2.887, 19.608], [0.037, 4.339, 19.599], [0.037, 1.435, 19.599], [-7.507, 1.435, 20.59], [-7.507, 4.339, 20.59], [-5.228, 5.791, 20.595], [-2.95, 1.435, 20.6], [-5.229, 2.887, 20.595], [-2.95, 4.339, 20.6], [-0.671, 5.791, 20.595], [-0.671, 2.887, 20.595], [-8.215, 2.887, 21.582], [-8.215, 5.791, 21.582], [-5.94, 1.435, 21.585], [-3.661, 2.887, 21.592], [-5.94, 4.339, 21.585], [-3.661, 5.791, 21.592], [-1.379, 1.435, 21.59], [-1.379, 4.339, 21.591], [-5.946, 4.34, 23.598], [-5.947, 1.436, 23.597], [-3.669, 2.888, 23.604], [-1.393, 4.341, 23.605], [-3.669, 5.793, 23.605], [-1.392, 1.436, 23.605], [-8.227, 2.888, 23.592], [-8.228, 5.793, 23.592]]}}], "notes_on_the_results": {"notes": ["the search could add or remove atoms at the chemical potentials given, as if from a reservoir, and the interface energy includes what that gained; had the two crystals been their only source, with pure elements left over, the same cells would give 2.17 J/m², or less if those elements reacted in turn", "the valence edge is the highest level on the k-mesh, without spin–orbit coupling, so the gap and the hole barrier may be a little over this method's converged values"]}, "run_times": ["structure search with the learned potential PET-MAD (208 atoms): 925 s on 16 vCPUs (AMD EPYC).", "r²SCAN relaxation (208 atoms): 286 s on 16 vCPUs (Intel Xeon).", "r²SCAN single point (208 atoms): 6,159 s on 16 vCPUs (Intel Xeon)."]}